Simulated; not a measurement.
{"formula": "Ba2CaCu2HgO6", "space_group": "P4/mmm", "property": "surface energy and band edges", "of": {"face": "(1 0 3)", "termination": "O, with O at 0.28 Å and Ba at 0.79 Å beneath it as cut"}, "method": {"name": "r²SCAN on a slab, with HSE06 for the band edges that are marked so", "program": "dft", "known_error": "Magnets with a gap are untested, and on ten faces of other crystals ionisation energies were on average 0.8 eV too low in r²SCAN and 0.4 eV off in HSE06, and up to 1.7 and 1.1 too low."}, "notes": ["The slab was started in the crystal's magnetic order, and no other was tried at the face.", "The band edges given are the crystal's own.", "The surface stress is rough: in our test on one face of a metal, it went from 0.8 to 1.9 N/m with the mesh and the thickness.", "The moments are sizes, for each element's outermost atoms, however deep those lie. Each is within a sphere whose radius is about 0.4 of its atom's shortest bond, so a change in that bond at the face changes the value by that alone.", "The cut breaks 15.0 Ba–O (2.72 to 2.90 Å), 3.0 Ca–O (2.48 Å) and 3.0 Cu–O (1.93 Å) bonds per nm², for the two new faces together.", "The slab's atoms weren't shaken in DFT, so any distortion that orders the orbitals at the face may have been missed. In our tests with a U on six faces whose ions have a choice of orbitals, shaking lowered two surface energies, by 12 and 23%.", "The slab is bare and stoichiometric. A learned potential (PET-OMat) chose its cut and starting positions, from which r²SCAN relaxed it, with its middle held. A reconstruction may have been missed.", "The values leave out spin–orbit coupling.", "The remaining notes are on the crystal's structure and ground state.", "r²SCAN can choose the wrong magnetic order, or give one to a crystal that really has none."], "caution": "Some of these results are doubtful; see the notes after them.", "values": {"surface_energy_J_per_m2": 0.86, "ionisation_energy_eV": 3.98, "electron_affinity_eV": 3.7, "ionisation_energy_hse06_eV": 4.85, "electron_affinity_hse06_eV": 3.36, "work_function_eV": 3.67, "gap_at_face_eV": 0.0, "tensile_surface_stress_averaged_over_directions_N_per_m": 0.4, "outer_atoms_move_out_from_slab_middle_A": {"O": -0.6}, "moment_within_spheres_of_topmost_atoms_μB": {"Cu": 0.18}, "their_moment_within_spheres_in_the_crystal_μB": {"Cu": 0.47}}, "structure": {"cell": {"a": 3.863, "c": 12.823}, "sites": [["Ba", "2g", 0, 0, 0.2706], ["Ca", "1a", 0, 0, 0], ["Cu", "2h", 0.5, 0.5, 0.1169], ["Hg", "1d", 0.5, 0.5, 0.5], ["O", "2h", 0.5, 0.5, 0.346], ["O", "4i", 0, 0.5, 0.1214]], "relaxed_in": "r²SCAN", "starting_structure": "a calculated one from the Materials Project", "slab": {"atoms": 144, "thickness_A": 17.2, "surface_cell": {"a": 7.73, "b": 17.71, "gamma": 77.4}}}, "ground_state": {"method": "r²SCAN", "program": "dft", "energy_above_hull_meV_per_atom": 0, "magnetic_order": "antiferromagnetic"}, "notes_on_the_results": {"notes": ["Those differ slightly, which adds to the error of any difference between the runs, and can by itself fail a check.", "The slab has no gap. That may be because its faces have states of their own, but also because its d or f electrons have filled other orbitals than in the crystal, so all its values are doubtful.", "HSE06 was run on a mesh that is coarse for a slab with no gap, so its band edges are less sure.", "Another cut of this face gives 0.94 J/m².", "The remaining notes are on the crystal's structure and ground state.", "Without a U, the gap in r²SCAN of a compound with moments on an open d shell can be several times too narrow."]}, "run_times": {"this_property": ["The learned potential PET-OMat, first guess at the structure, which DFT may not use (24 atoms): 6 s on 4 vCPUs (AMD EPYC).", "The learned potential PET-OMat, screening and relaxations of candidate slabs, 5 runs: from 93 s (at most 96 atoms, 1 face) to 6.6 min (at most 193 atoms, 5 faces) on 16 vCPUs (AMD EPYC), summing to 18 min.", "r²SCAN relaxation in a fixed cell, 11 runs (spin-polarised, cell with vacuum): from 45 s (24 atoms, 25 k-points, 5 steps) to 28 min (144 atoms, 15 k-points, 15 steps) on 16 vCPUs (AMD EPYC), summing to 90 min.", "r²SCAN single point, 17 runs (spin-polarised): from 11 s (24 atoms, 108 k-points) to 16 min (144 atoms, 28 k-points, cell with vacuum) on 16 vCPUs (AMD EPYC), summing to 76 min.", "HSE06 single point with band energies (24 atoms, 16 k-points, bands at 4 k-points, spin-polarised): 71 s on 16 vCPUs (AMD EPYC).", "r²SCAN single point with band energies, 2 runs (24 atoms, bands at 1 k-point, spin-polarised): 21 s (16 k-points) and 35 s (64 k-points) on 4 vCPUs (AMD EPYC).", "r²SCAN single point with band energies (120 atoms, 16 k-points, bands at 15 k-points, spin-polarised, cell with vacuum): 6.1 min on 16 vCPUs (AMD EPYC).", "HSE06 single point, 2 runs (96 atoms, spin-polarised, cell with vacuum): 22 min (6 k-points) and 55 min (9 k-points) on 32 vCPUs (Intel Xeon).", "HSE06 single point, 2 runs (spin-polarised, cell with vacuum): 3.2 min (24 atoms, 16 k-points) and 26 min (72 atoms, 9 k-points) on 16 vCPUs (AMD EPYC).", "r²SCAN single point (48 atoms, 36 k-points, spin-polarised, cell with vacuum): 14 min on 16 vCPUs (AMD EPYC).", "r²SCAN single point (48 atoms, 100 k-points, spin-polarised, cell with vacuum): 54 min on 32 vCPUs (Intel Xeon).", "r²SCAN single point, with its SCF unconverged (48 atoms, 100 k-points, spin-polarised, cell with vacuum): 69 min on 16 vCPUs (AMD EPYC).", "Together these used 151 vCPU-hours.", "These runs were for 5 cuts of its faces together."]}}